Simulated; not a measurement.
{"formula": "CuTaSe3", "space_group": "Pnma", "property": "refractive index and optical absorption", "method": {"name": "r²SCAN by independent particles, moved to HSE06's gap, without excitons, local fields, phonons or spin–orbit coupling", "program": "dft", "known_error": "In our tests on 54 crystals with direct gaps over 1.2 eV, it missed the refractive index measured below the gap by 3% on average, while Abbe numbers were about a quarter too high, and absorption near the edge was often only half the measured."}, "notes": ["The onsets share the error of HSE06's gap. In our tests on nine compounds of Cu with an early transition metal, HSE06 was usually too wide, by 0.3 eV on average, and in two such oxides of Ag it was within 0.25.", "The remaining notes are on the crystal's structure and ground state.", "r²SCAN puts Cu's and Ag's filled d levels too high, so such a compound's gap is typically 0.6 to 1.1 eV too narrow, and can close."], "caution": "Some of these results are doubtful; see the notes after them.", "structure": {"cell": {"a": 9.983, "b": 3.644, "c": 12.354}, "sites": [["Cu", "4c", 0.2254, 0.25, 0.2188], ["Ta", "4c", 0.3919, 0.25, 0.8674], ["Se", "4c", 0.282, 0.25, 0.4045], ["Se", "4c", 0.4181, 0.25, 0.0984], ["Se", "4c", 0.4197, 0.25, 0.673]], "relaxed_in": "r²SCAN", "starting_structure": "a calculated one from the Alexandria database"}, "values": {"refractive_index_at_long_wavelengths": 3.64, "electronic_permittivity": 13.2, "refractive_index_at_589_nm": 3.2, "refractive_index_at_589_nm_by_polarisation": {"along a": 3.12, "along b": 2.71, "along c": 3.82}, "birefringence_at_long_wavelengths": 0.825, "birefringence_at_589_nm": 1.108, "abbe_number": null, "onset_of_direct_absorption_at_1_per_μm_eV": 0.85, "onset_above_band_gap_eV": 0.09, "onset_of_direct_absorption_at_10_per_μm_eV": 1.1, "direct_absorption_at_589_nm_per_μm": 21, "efficiency_of_an_ideal_solar_cell_0.5_μm_thick_by_direct_absorption_percent": 23.1}, "ground_state": {"method": "r²SCAN", "program": "dft", "energy_above_hull_meV_per_atom": 0, "magnetic_order": "none"}, "notes_on_the_results": {"notes": ["Every transition is moved up by 0.37 eV, which makes the least direct gap 0.80 eV, as in HSE06. The band gap in HSE06 is 0.76 eV, and without phonons nothing is absorbed between the two.", "The transition across r²SCAN's least direct gap, at Γ, is forbidden or nearly so: its Kane energy 2|p|²/m is under 0.01 eV. The first transition at that point whose mean Kane energy is 1 eV or more lies 0.58 eV higher.", "Some polarisation reaches 1 per μm at 0.83 eV, and at 0.99 eV all of them do, a spread of 0.16 eV. By axis, it is first reached at 0.86 eV along a, 0.83 eV along b and 0.99 eV along c.", "Up to 8 eV, the mean ε₂, smoothed by 0.1 eV, has peaks of 10 at 1.3 eV, 11 at 2.9 eV and 9.8 at 5.0 eV.", "Light of 589 nm lies above the direct gap, so the index there is the real part of a complex one, which we haven't tested and which can change fast with the wavelength. The mean index rises by 0.4487 from 656 to 486 nm, for an Abbe number of 4.9, which doesn't count, since the crystal absorbs at or near those wavelengths.", "Sunlight (AM1.5G) offers 57.2 mA/cm² above the band gap of 0.76 eV, of which a film 500 nm thick on a mirror, with no reflection at its front, absorbs 52.8. With only the radiative loss of a perfect absorber with that gap, a film's efficiency would be 23.1%.", "Spin–orbit coupling, which is left out, narrows the least direct gap by 0.08 eV, and may move the onsets by as much."]}, "run_times": {"this_property": ["HSE06 single point with band energies (20 atoms, 48 k-points, bands at 3 k-points): 47 s on 32 vCPUs (AMD EPYC).", "HSE06 single point (20 atoms, 48 k-points): 42 s on 32 vCPUs (AMD EPYC).", "r²SCAN single point with independent-particle optics (20 atoms, 84 k-points, 42-point k-mesh for the optics, 264 bands, k·p interpolation between the k-points): 2.4 min on 4 vCPUs (AMD EPYC).", "r²SCAN single point with independent-particle optics (20 atoms, 84 k-points, 1 k-point for the optics, 45 empty bands): 73 s on 4 vCPUs (AMD EPYC).", "Together these used 62 vCPU-minutes."]}}